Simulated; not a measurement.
{"formula": "BaTeS2", "space_group": "Imm2", "property": "Raman spectrum", "method": {"name": "harmonic modes at Γ, from force constants by displacements in r²SCAN+rVV10, and Born charges and Raman tensors by perturbation theory in r²SCAN, with Placzek's formula for a powder's areas at 532 nm and 300 K, off resonance", "program": "The DFT code, with our own scripts for the modes, their symmetries and their areas", "known_error": "In our tests on 40 insulators, half of 110 measured Raman lines were met within 1.4%, and nine in ten within 7%; the line of largest area was the one that is measured strongest in 8 of 10 crystals (whose spectra we took from memory), and no efficiency was set against a measured one."}, "notes": ["Strongest means of largest area. Widths aren't calculated, and a narrow line may stand taller.", "Only a few kinds of bond are examined in naming a mode's motion, so it may also stretch others.", "Polar modes are given at their transverse frequencies, with only the Raman area that is scattered within about 15 cm⁻¹ of those. Their longitudinal and oblique waves scatter at other frequencies, and are left out of the lines, the total and the shares.", "Stability away from Γ wasn't calculated.", "The values leave out spin–orbit coupling.", "The remaining notes are on the crystal's structure and ground state.", "Without spin–orbit coupling, a narrow gap in r²SCAN+rVV10 of a compound of Sb, Te, Hg or Tl can be too wide as well as too narrow."], "caution": "Some of these results are doubtful; see the notes after them.", "values": {"lines_allowed_by_symmetry": 9, "strongest_line_cm-1": 52, "strongest_line_percent_of_area": 49, "strongest_line_efficiency_1e-9_per_cm_per_sr": 8700, "total_efficiency_1e-9_per_cm_per_sr": 18000, "lines": [{"frequency_cm-1": 52, "symmetry": "B1", "area_percent_of_strongest": 100, "kinetic_energy_and_motion": "Te 60%, S 21%, Ba 19%; turns TeS₂ groups"}, {"frequency_cm-1": 77, "symmetry": "B2", "area_percent_of_strongest": 4, "kinetic_energy_and_motion": "Te 43%, Ba 41%, S 16%"}, {"frequency_cm-1": 85, "symmetry": "A1", "area_percent_of_strongest": 1, "kinetic_energy_and_motion": "Ba 55%, Te 36%"}, {"frequency_cm-1": 127, "symmetry": "A2", "area_percent_of_strongest": 21, "kinetic_energy_and_motion": "S 100%; turns TeS₂ groups"}, {"frequency_cm-1": 146, "symmetry": "B1", "area_percent_of_strongest": 9, "kinetic_energy_and_motion": "S 59%, Ba 40%"}, {"frequency_cm-1": 172, "symmetry": "B2", "area_percent_of_strongest": 1, "kinetic_energy_and_motion": "S 83%, Ba 17%; turns TeS₂ groups"}, {"frequency_cm-1": 221, "symmetry": "A1", "area_percent_of_strongest": 4, "kinetic_energy_and_motion": "S 87%; bends TeS₂ groups"}, {"frequency_cm-1": 330, "symmetry": "B2", "area_percent_of_strongest": 13, "kinetic_energy_and_motion": "S 81%, Te 19%; stretches Te–S antisymmetrically"}, {"frequency_cm-1": 355, "symmetry": "A1", "area_percent_of_strongest": 53, "kinetic_energy_and_motion": "S 84%, Te 16%; stretches Te–S symmetrically"}], "optical_modes_by_where_symmetry_allows_them": {"Raman": "A2", "Raman and infrared": "3A1 + 2B1 + 3B2"}, "mean_electronic_permittivity": 5.73}, "structure": {"cell": {"a": 5.018, "b": 8.851, "c": 5.477}, "sites": [["Ba", "2a", 0, 0, 0], ["Te", "2b", 0, 0.5, 0.0164], ["S", "4d", 0, 0.3016, 0.3168]], "relaxed_in": "r²SCAN+rVV10", "starting_structure": "a calculated one from the Alexandria database"}, "ground_state": {"method": "r²SCAN+rVV10", "program": "dft", "energy_above_hull_meV_per_atom": 62, "magnetic_order": "none"}, "notes_on_the_results": {"notes": ["In the vibration at 52 cm⁻¹, with the largest move of an atom taken as 0.1 Å, the first-order changes of length include −0.02 to +0.02 Å for Ba–S (3.18 to 3.22 Å long, and changing most at 3.22).", "With a least direct gap of only 1.25 eV in r²SCAN+rVV10, the Raman strengths are rough, and in our test a gap of 1.2 eV gave ZnO the wrong strongest line. They grow fast as a gap narrows, so any error in the gap shows in them, and a laser of 2.33 eV that is near the real gap, or above it, gives other strengths, by resonance.", "The remaining notes are on the crystal's structure and ground state.", "The crystal's relaxation moved far from the starting structure.", "The crystal's relaxation began in space group Cm with 4 atoms in the primitive cell, and ended within 0.03 Å of the higher symmetry of space group Imm2."]}, "run_times": {"this_property": ["r²SCAN+rVV10 finite-difference Γ-point phonons with their ground state (4 atoms, 180 k-points): 3.2 min on 16 vCPUs (Intel Xeon).", "r²SCAN DFPT permittivity and Born charges with their ground state (4 atoms, 180 k-points, 720-point k-mesh for the field's response in a reduced basis, 1,920-point k-mesh for the sum of the electric susceptibility): 2.3 min on 16 vCPUs (Intel Xeon).", "r²SCAN DFPT Raman tensors and χ⁽²⁾ with their ground state (4 atoms, 5×5×5 k-mesh, 640-point k-mesh for the field's response in a reduced basis): 16 min on 16 vCPUs (Intel Xeon).", "Together these used 5.7 vCPU-hours."]}}